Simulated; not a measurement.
{"formula": "Hf3Fe2Rh", "space_group": "P4/mmm", "property": "relaxed structure and formation energy", "method": {"name": "r²SCAN", "program": "our DFT code", "known_error": "On magnetic metals in our tests, it missed measured formation enthalpies by 0.08 eV per atom and volumes by 2% on average. Its competing phases and elements may have used any of our builds. Put on one zero, their energies agreed within 0.13 meV per atom in nine of ten, but about one magnetic run in fifty ended in another state."}, "notes": ["A learned potential took the relaxation's first steps, and DFT finished it. No distortion of lower symmetry was looked for, except any that an order of spins or orbitals brings, so the crystal may be unstable against one.", "The values with spin–orbit coupling rest on a further run, with no atom moved and the spins started along c. All the others leave it out. In our tests on six compounds, our DFT code and VASP differed by 0.01 eV per atom on average in the coupling's effect on the formation energy.", "The hull is built from a list of measured and predicted phases of these elements, in the same method. Most of those were relaxed by a learned potential and then loosely by DFT, which in a few left the potential's cell as it was.", "In our tests the cohesive energies of 22 transition metals missed by 0.4 eV per atom on average, and a compound carries its elements' errors in proportion.", "The states at the Fermi level are averaged over about 0.1 eV.", "A label such as Hf1 counts that element's sites, in the structure's order.", "The formation energy is relative to hcp Hf, ferromagnetic bcc Fe and fcc Rh.", "Our list of phases has no other structure of this formula, so none was compared.", "r²SCAN puts the magnetic metals Cr, Fe and Co too low in energy beside many of their compounds, so one that has been made can seem unstable, most of all where that element is among its competing phases. In our tests, the formation energies of CoSb, Co₂P, Zr₂Co, HfCo₂, FeGe, FeSi and Cr₃Si lay about 0.1 to 0.2 eV per atom above measured ones, but those of Pt's alloys with Cr or Fe (CrPt₃, FePt, FePt₃ and Fe₃Pt) lay about as far below.", "r²SCAN can give a metal moments that are too large, or that the real one lacks, and can choose the wrong order."], "values": {"formation_energy_eV_per_atom": -0.416, "energy_above_hull_meV_per_atom": 32, "cohesive_energy_eV_per_atom": 6.06, "band_gap_eV": 0.0, "states_at_fermi_level_per_eV_per_atom": 0.45, "unenhanced_sommerfeld_coefficient_mJ_per_K2_per_mol_of_atoms": 1.05, "density_g_per_cm3": 12.87, "volume_Å3_per_atom": 16.13, "magnetic_order": "ferromagnetic", "kind_of_order_is_decided_in_this_method": true, "net_moment_μB_per_formula_unit": 1.03, "formation_energy_with_spin_orbit_eV_per_atom": -0.426, "band_gap_with_spin_orbit_eV": 0.0, "states_at_fermi_level_with_spin_orbit_per_eV_per_atom": 0.45, "dimensions_of_bonding": 3, "is_polar": false, "nearest_neighbours_Å": {"Hf–Fe": 2.7, "Hf–Rh": 2.81}, "neighbours": {"Hf1": "8 Fe at 2.76 Å and 6 Hf (2 at 3.11 and 4 at 3.17 Å)", "Hf2": "4 Fe at 2.70 Å, 4 Rh at 2.81 Å and 6 Hf (1 at 3.11, 4 at 3.17 and 1 at 3.39 Å)", "Fe": "8 Hf (4 at 2.70 and 4 at 2.76 Å), 5 Fe (4 at 3.17 and 1 at 3.23 Å) and 1 Rh at 3.19 Å", "Rh": "8 Hf at 2.81 Å, 4 Rh at 3.17 Å and 2 Fe at 3.19 Å"}, "lowest_mixture_of_other_formulas": [{"formula": "HfFe2", "space_group": "Fd-3m", "share_of_atoms": 0.5, "formation_energy_eV_per_atom": -0.256, "structure_is_from": "the Materials Project"}, {"formula": "Hf2Rh", "space_group": "I4/mmm", "share_of_atoms": 0.5, "formation_energy_eV_per_atom": -0.641, "structure_is_by_analogy": true}], "energy_above_that_mixture_meV_per_atom": 32}, "structure": {"cell": {"a": 3.175, "c": 9.603}, "sites": [["Hf", "1a", 0, 0, 0], ["Hf", "2g", 0, 0, 0.3234], ["Fe", "2h", 0.5, 0.5, 0.168], ["Rh", "1d", 0.5, 0.5, 0.5]], "relaxed_in": "r²SCAN", "before_relaxation": {"source": "a calculated one from the Alexandria database", "space_group": "P4/mmm", "cell": {"a": 3.194, "c": 9.508}, "sites": [["Hf", "1a", 0, 0, 0], ["Hf", "2g", 0, 0, 0.3243], ["Fe", "2h", 0.5, 0.5, 0.1665], ["Rh", "1d", 0.5, 0.5, 0.5]]}}, "notes_on_the_results": {"notes": ["The relaxed crystal is itself among the listed phases, one from Alexandria."]}, "run_times": {"relaxation_and_ground_state": ["The learned potential PET-OMat, first guess at the structure, which DFT may not use (6 atoms): 9 s on 4 vCPUs (AMD EPYC).", "Our DFT code, r²SCAN single point, 4 runs (6 atoms, spin-polarised): from 22 s (100 k-points) to 52 s (392 k-points, light settings) on 4 vCPUs (AMD EPYC), summing to 2.5 min.", "Our DFT code, r²SCAN relaxation, 4 runs (6 atoms, spin-polarised): from 14 s (392 k-points, 5 steps) to 17 s (968 k-points, 5 steps) on 16 vCPUs (AMD EPYC), summing to 61 s.", "Our DFT code, r²SCAN single point, 21 runs: from 9 s (6 atoms, 432 k-points, light settings) to 58 s (12 atoms, 216 k-points, spin-polarised, light settings) on 4 vCPUs (AMD EPYC), summing to 11 min.", "Our DFT code, r²SCAN single point, 3 runs (spin-polarised, light settings): from 15 s (12 atoms, 256 k-points) to 49 s (24 atoms, 128 k-points) on 16 vCPUs (AMD EPYC), summing to 83 s.", "Our DFT code, r²SCAN single point with band energies (6 atoms, 968 k-points, bands at 234 k-points, spin-polarised): 16 s on 16 vCPUs (AMD EPYC).", "Our DFT code, r²SCAN single point with density of states (6 atoms, 243 k-points, 1,944-point k-mesh for the density of states, spin-polarised): 20 s on 4 vCPUs (AMD EPYC).", "Our DFT code, r²SCAN+SOC single point with density of states (6 atoms, 243 k-points, 1,944-point k-mesh for the density of states): 31 s on 16 vCPUs (AMD EPYC).", "Together these used 1.8 vCPU-hours."]}}